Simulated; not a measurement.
{"material": "amorphous Ho₀.₇Tb₀.₃O₁.₅ on GaN", "family": "amorphous insulators on GaN and silicon carbide", "design": {"channel": "GaN", "host": "Ho", "guest": "Tb", "share": 0.3, "nitrogen": 0}, "what": "one periodic stack of amorphous Ho₀.₇Tb₀.₃O₁.₅ and GaN(0001), with two interfaces", "formula": "Ga120Ho28Tb12H18N120O69", "method": "Quenched from the melt with the learned potential PET-MAD, and partly relaxed in r²SCAN (our DFT code) with the channel's inner planes held. The barriers use this stack's line-up, HSE06 edges for the channel, and dielectric-dependent PBE0 edges for the vibrating glass. The channel is two mirrored halves, whose backs are capped with hydrogen and face each other across a gap.", "check_against_measurements": {"summary": "Barriers for holes were compared with 18 photoemission values from three groups, mostly of simple oxides on GaN. A change of insulator within one group's values was 0.63 eV off, against 1.03 eV for predicting no change, but among the metal oxides alone it was hardly better than predicting no change. Barriers for electrons failed the same check (1.6 eV off, no better than no change), and oxynitrides, the interface's own dipole and the other properties are unchecked.", "properties": {"barrier for holes": {"bar": "missed, with an error in a change of 0.63 eV, where 0.5 was allowed and predicting no change gives 1.03", "least_change_taken_as_resolved": "0.65 eV"}}, "failed": {"barrier for electrons": "an error in a change of 1.63 eV, against a bar of 0.50 and 1.60 for predicting no change"}}, "known_limit": "Against 12 measured cases on GaN and SiC, ten of this method's conduction edges were within about 0.8 eV, as often high as low. MgO's was about 3 eV too low, and that of an oxide of Al and Ti 1.5 eV too high. So a change in the barrier for electrons between insulators was no better than predicting none. Where our DFT code holds a lanthanide's 4f shell in the core, it uses pslibrary's PAW files with an added f projector. That projector was set by agreement with VASP, so a repeat in VASP isn't wholly independent.", "caveats": ["The learned potential treated Ho as Y. DFT has Ho with its 4f shell in the core, so the edges leave out any 4f levels.", "The learned potential treated Tb as Y. DFT has Tb with its 4f shell in the core, so the edges leave out any 4f levels.", "By our own rule, a cell is partly crystallised if its cations' strongest Bragg peak is over half a perfect crystal's. Glassy ones have 0.15 to 0.4 of it, and some lie between.", "The hybrid's gaps of these glasses can miss those of real films by about 2 eV either way. Silica's is 9.9 eV against a measured 8.9 (Afanas'ev and Stesmans, 2000), and MgO's barriers on GaN are 2.3 eV for holes and 0.1 for electrons, against a measured 1.2 and 2.8 (Supardan and colleagues, 2019)."], "quench_ps": 13.8, "partly_crystallised": false, "strongest_bragg_peak_of_the_cations": 0.446, "barriers_ev": {"electrons": 1.067, "holes": 1.413}, "r2scan_gap_at_one_k_point_ev": 2.191, "largest_force_left_ev_angstrom": 0.056, "structure_from_learned_potential": {"lattice_angstrom": [[9.567, 5.524, 0.0], [-9.567, 5.524, 0.0], [0.0, 0.0, 45.805]], "sites_fractional": [["Ga", 0.9975, 0.4897, 0.6128], ["Ga", 0.1533, 0.8207, 0.6106], ["Ga", 0.0069, 0.0029, 0.6149], ["Ga", 0.1664, 0.3322, 0.6129], ["Ga", 0.3398, 0.6817, 0.611], ["Ga", 0.3387, 0.1617, 0.6122], ["Ga", 0.4941, 0.4974, 0.6147], ["Ga", 0.6771, 0.8265, 0.6131], ["Ga", 0.5045, 0.0016, 0.6133], ["Ga", 0.6704, 0.3362, 0.6044], ["Ga", 0.8253, 0.653, 0.6153], ["Ga", 0.8317, 0.1569, 0.6153], ["N", 0.163, 0.6592, 0.5979], ["N", 0.3304, 0.9897, 0.5991], ["N", 0.1753, 0.1694, 0.5987], ["N", 0.3322, 0.505, 0.5995], ["N", 0.5136, 0.8404, 0.5985], ["N", 0.5009, 0.3342, 0.5984], ["N", 0.6629, 0.6557, 0.5988], ["N", 0.8378, 0.997, 0.5992], ["N", 0.6695, 0.1671, 0.5988], ["N", 0.8384, 0.4993, 0.5968], ["N", 0.989, 0.8269, 0.5994], ["N", 0.9964, 0.3231, 0.5988], ["Ga", 0.1661, 0.6652, 0.5555], ["Ga", 0.333, 0.9984, 0.5561], ["Ga", 0.167, 0.1668, 0.5562], ["Ga", 0.3331, 0.5005, 0.5564], ["Ga", 0.5026, 0.8344, 0.5559], ["Ga", 0.4983, 0.334, 0.5552], ["Ga", 0.6664, 0.6651, 0.5564], ["Ga", 0.8343, 0.9997, 0.5566], ["Ga", 0.6677, 0.1648, 0.5553], ["Ga", 0.8362, 0.5026, 0.5547], ["Ga", 0.9973, 0.8328, 0.5566], ["Ga", 0.9993, 0.3315, 0.5564], ["N", 0.0, 0.5, 0.5419], ["N", 0.1667, 0.8333, 0.5419], ["N", 0.0, 0.0, 0.5419], ["N", 0.1667, 0.3333, 0.5419], ["N", 0.3333, 0.6667, 0.5419], ["N", 0.3333, 0.1667, 0.5419], ["N", 0.5, 0.5, 0.5419], ["N", 0.6667, 0.8333, 0.5419], ["N", 0.5, 0.0, 0.5419], ["N", 0.6667, 0.3333, 0.5419], ["N", 0.8333, 0.6667, 0.5419], ["N", 0.8333, 0.1667, 0.5419], ["Ga", 0.0, 0.5, 0.4991], ["Ga", 0.1667, 0.8333, 0.4991], ["Ga", 0.0, 0.0, 0.4991], ["Ga", 0.1667, 0.3333, 0.4991], ["Ga", 0.3333, 0.6667, 0.4991], ["Ga", 0.3333, 0.1667, 0.4991], ["Ga", 0.5, 0.5, 0.4991], ["Ga", 0.6667, 0.8333, 0.4991], ["Ga", 0.5, 0.0, 0.4991], ["Ga", 0.6667, 0.3333, 0.4991], ["Ga", 0.8333, 0.6667, 0.4991], ["Ga", 0.8333, 0.1667, 0.4991], ["N", 0.1667, 0.6667, 0.4852], ["N", 0.3333, 1.0, 0.4852], ["N", 0.1667, 0.1667, 0.4852], ["N", 0.3333, 0.5, 0.4852], ["N", 0.5, 0.8333, 0.4852], ["N", 0.5, 0.3333, 0.4852], ["N", 0.6667, 0.6667, 0.4852], ["N", 0.8333, 1.0, 0.4852], ["N", 0.6667, 0.1667, 0.4852], ["N", 0.8333, 0.5, 0.4852], ["N", 0.0, 0.8333, 0.4852], ["N", 1.0, 0.3333, 0.4852], ["Ga", 0.1667, 0.6667, 0.4424], ["Ga", 0.3333, 1.0, 0.4424], ["Ga", 0.1667, 0.1667, 0.4424], ["Ga", 0.3333, 0.5, 0.4424], ["Ga", 0.5, 0.8333, 0.4424], ["Ga", 0.5, 0.3333, 0.4424], ["Ga", 0.6667, 0.6667, 0.4424], ["Ga", 0.8333, 1.0, 0.4424], ["Ga", 0.6667, 0.1667, 0.4424], ["Ga", 0.8333, 0.5, 0.4424], ["Ga", 0.0, 0.8333, 0.4424], ["Ga", 1.0, 0.3333, 0.4424], ["N", 0.0, 0.5, 0.4285], ["N", 0.1667, 0.8333, 0.4285], ["N", 0.0, 0.0, 0.4285], ["N", 0.1667, 0.3333, 0.4285], ["N", 0.3333, 0.6667, 0.4285], ["N", 0.3333, 0.1667, 0.4285], ["N", 0.5, 0.5, 0.4285], ["N", 0.6667, 0.8333, 0.4285], ["N", 0.5, 0.0, 0.4285], ["N", 0.6667, 0.3333, 0.4285], ["N", 0.8333, 0.6667, 0.4285], ["N", 0.8333, 0.1667, 0.4285], ["Ga", 0.0, 0.5, 0.3857], ["Ga", 0.1667, 0.8333, 0.3857], ["Ga", 0.0, 0.0, 0.3857], ["Ga", 0.1667, 0.3333, 0.3857], ["Ga", 0.3333, 0.6667, 0.3857], ["Ga", 0.3333, 0.1667, 0.3857], ["Ga", 0.5, 0.5, 0.3857], ["Ga", 0.6667, 0.8333, 0.3857], ["Ga", 0.5, 0.0, 0.3857], ["Ga", 0.6667, 0.3333, 0.3857], ["Ga", 0.8333, 0.6667, 0.3857], ["Ga", 0.8333, 0.1667, 0.3857], ["N", 0.1667, 0.6667, 0.3718], ["N", 0.3333, 1.0, 0.3718], ["N", 0.1667, 0.1667, 0.3718], ["N", 0.3333, 0.5, 0.3718], ["N", 0.5, 0.8333, 0.3718], ["N", 0.5, 0.3333, 0.3718], ["N", 0.6667, 0.6667, 0.3718], ["N", 0.8333, 1.0, 0.3718], ["N", 0.6667, 0.1667, 0.3718], ["N", 0.8333, 0.5, 0.3718], ["N", 0.0, 0.8333, 0.3718], ["N", 1.0, 0.3333, 0.3718], ["H", 0.3333, 1.0, 0.3495], ["H", 0.1667, 0.1667, 0.3495], ["H", 0.3333, 0.5, 0.3495], ["H", 0.5, 0.8333, 0.3495], ["H", 0.6667, 0.6667, 0.3495], ["H", 0.6667, 0.1667, 0.3495], ["H", 0.8333, 0.5, 0.3495], ["H", 0.0, 0.8333, 0.3495], ["H", 1.0, 0.3333, 0.3495], ["Ga", 0.9964, 0.4978, 0.0001], ["Ga", 0.1716, 0.8442, 0.0011], ["Ga", 0.9984, 0.0036, 0.0008], ["Ga", 0.1656, 0.3353, 0.9991], ["Ga", 0.32, 0.6645, 0.9987], ["Ga", 0.3332, 0.1734, 0.9989], ["Ga", 0.5048, 0.5103, 0.0003], ["Ga", 0.6721, 0.8356, 0.0004], ["Ga", 0.5024, 0.0025, 0.9984], ["Ga", 0.6713, 0.3427, 0.9992], ["Ga", 0.8475, 0.6743, 0.9981], ["Ga", 0.8349, 0.1707, 0.9978], ["N", 0.1607, 0.6701, 0.0142], ["N", 0.3403, 0.0098, 0.0136], ["N", 0.1677, 0.1703, 0.0137], ["N", 0.3328, 0.5042, 0.0132], ["N", 0.4972, 0.8313, 0.0121], ["N", 0.5005, 0.3387, 0.013], ["N", 0.6766, 0.6714, 0.0137], ["N", 0.8329, 0.0052, 0.0143], ["N", 0.6683, 0.1716, 0.0124], ["N", 0.8348, 0.5042, 0.0143], ["N", 0.0035, 0.8403, 0.0146], ["N", 0.0001, 0.3341, 0.014], ["Ga", 0.1658, 0.6668, 0.0566], ["Ga", 0.3349, 0.0018, 0.0564], ["Ga", 0.1672, 0.1673, 0.0564], ["Ga", 0.3331, 0.5006, 0.0561], ["Ga", 0.4993, 0.8328, 0.0557], ["Ga", 0.5001, 0.3337, 0.0561], ["Ga", 0.6688, 0.6674, 0.0563], ["Ga", 0.8334, 0.0012, 0.0566], ["Ga", 0.6673, 0.1674, 0.0557], ["Ga", 0.8336, 0.5008, 0.0565], ["Ga", 0.9998, 0.8336, 0.0568], ["Ga", 0.9998, 0.333, 0.0564], ["N", 0.0, 0.5, 0.0707], ["N", 0.1667, 0.8333, 0.0707], ["N", 0.0, 0.0, 0.0707], ["N", 0.1667, 0.3333, 0.0707], ["N", 0.3333, 0.6667, 0.0707], ["N", 0.3333, 0.1667, 0.0707], ["N", 0.5, 0.5, 0.0707], ["N", 0.6667, 0.8333, 0.0707], ["N", 0.5, 0.0, 0.0707], ["N", 0.6667, 0.3333, 0.0707], ["N", 0.8333, 0.6667, 0.0707], ["N", 0.8333, 0.1667, 0.0707], ["Ga", 0.0, 0.5, 0.1134], ["Ga", 0.1667, 0.8333, 0.1134], ["Ga", 0.0, 0.0, 0.1134], ["Ga", 0.1667, 0.3333, 0.1134], ["Ga", 0.3333, 0.6667, 0.1134], ["Ga", 0.3333, 0.1667, 0.1134], ["Ga", 0.5, 0.5, 0.1134], ["Ga", 0.6667, 0.8333, 0.1134], ["Ga", 0.5, 0.0, 0.1134], ["Ga", 0.6667, 0.3333, 0.1134], ["Ga", 0.8333, 0.6667, 0.1134], ["Ga", 0.8333, 0.1667, 0.1134], ["N", 0.1667, 0.6667, 0.1274], ["N", 0.3333, 1.0, 0.1274], ["N", 0.1667, 0.1667, 0.1274], ["N", 0.3333, 0.5, 0.1274], ["N", 0.5, 0.8333, 0.1274], ["N", 0.5, 0.3333, 0.1274], ["N", 0.6667, 0.6667, 0.1274], ["N", 0.8333, 1.0, 0.1274], ["N", 0.6667, 0.1667, 0.1274], ["N", 0.8333, 0.5, 0.1274], ["N", 0.0, 0.8333, 0.1274], ["N", 1.0, 0.3333, 0.1274], ["Ga", 0.1667, 0.6667, 0.1701], ["Ga", 0.3333, 1.0, 0.1701], ["Ga", 0.1667, 0.1667, 0.1701], ["Ga", 0.3333, 0.5, 0.1701], ["Ga", 0.5, 0.8333, 0.1701], ["Ga", 0.5, 0.3333, 0.1701], ["Ga", 0.6667, 0.6667, 0.1701], ["Ga", 0.8333, 1.0, 0.1701], ["Ga", 0.6667, 0.1667, 0.1701], ["Ga", 0.8333, 0.5, 0.1701], ["Ga", 0.0, 0.8333, 0.1701], ["Ga", 1.0, 0.3333, 0.1701], ["N", 0.0, 0.5, 0.1841], ["N", 0.1667, 0.8333, 0.1841], ["N", 0.0, 0.0, 0.1841], ["N", 0.1667, 0.3333, 0.1841], ["N", 0.3333, 0.6667, 0.1841], ["N", 0.3333, 0.1667, 0.1841], ["N", 0.5, 0.5, 0.1841], ["N", 0.6667, 0.8333, 0.1841], ["N", 0.5, 0.0, 0.1841], ["N", 0.6667, 0.3333, 0.1841], ["N", 0.8333, 0.6667, 0.1841], ["N", 0.8333, 0.1667, 0.1841], ["Ga", 0.0, 0.5, 0.2268], ["Ga", 0.1667, 0.8333, 0.2268], ["Ga", 0.0, 0.0, 0.2268], ["Ga", 0.1667, 0.3333, 0.2268], ["Ga", 0.3333, 0.6667, 0.2268], ["Ga", 0.3333, 0.1667, 0.2268], ["Ga", 0.5, 0.5, 0.2268], ["Ga", 0.6667, 0.8333, 0.2268], ["Ga", 0.5, 0.0, 0.2268], ["Ga", 0.6667, 0.3333, 0.2268], ["Ga", 0.8333, 0.6667, 0.2268], ["Ga", 0.8333, 0.1667, 0.2268], ["N", 0.1667, 0.6667, 0.2408], ["N", 0.3333, 1.0, 0.2408], ["N", 0.1667, 0.1667, 0.2408], ["N", 0.3333, 0.5, 0.2408], ["N", 0.5, 0.8333, 0.2408], ["N", 0.5, 0.3333, 0.2408], ["N", 0.6667, 0.6667, 0.2408], ["N", 0.8333, 1.0, 0.2408], ["N", 0.6667, 0.1667, 0.2408], ["N", 0.8333, 0.5, 0.2408], ["N", 0.0, 0.8333, 0.2408], ["N", 1.0, 0.3333, 0.2408], ["H", 0.3333, 1.0, 0.263], ["H", 0.1667, 0.1667, 0.263], ["H", 0.3333, 0.5, 0.263], ["H", 0.5, 0.8333, 0.263], ["H", 0.6667, 0.6667, 0.263], ["H", 0.6667, 0.1667, 0.263], ["H", 0.8333, 0.5, 0.263], ["H", 0.0, 0.8333, 0.263], ["H", 1.0, 0.3333, 0.263], ["Tb", 0.3044, 0.9362, 0.6731], ["Ho", 0.2549, 0.5541, 0.8718], ["O", 0.1021, 0.8511, 0.8383], ["O", 0.6712, 0.3638, 0.9588], ["O", 0.6578, 0.5842, 0.7354], ["O", 0.8066, 0.1236, 0.655], ["Ho", 0.8691, 0.731, 0.7536], ["O", 0.7662, 0.829, 0.8416], ["O", 0.1828, 0.872, 0.9612], ["O", 0.68, 0.8402, 0.9601], ["Ho", 0.809, 0.9979, 0.805], ["O", 0.4928, 0.337, 0.7046], ["O", 0.7832, 0.5748, 0.6527], ["Ho", 0.6474, 0.23, 0.8118], ["O", 0.509, 0.3677, 0.909], ["Tb", 0.1432, 0.0051, 0.934], ["O", 0.7858, 0.2737, 0.71], ["O", 0.7268, 0.8008, 0.7783], ["O", 0.7812, 0.1374, 0.8353], ["Ho", 0.6051, 0.9012, 0.6762], ["Tb", 0.9667, 0.2941, 0.6824], ["O", 0.2993, 0.1826, 0.7658], ["Tb", 0.0834, 0.187, 0.8646], ["Ho", 0.0836, 0.1867, 0.7579], ["Ho", 0.1996, 0.6407, 0.7406], ["O", 0.3635, 0.7427, 0.6505], ["O", 0.4666, 0.5181, 0.7783], ["Ho", 0.2202, 0.0549, 0.811], ["O", 0.8741, 0.1598, 0.7654], ["O", 0.0608, 0.5247, 0.8943], ["O", 0.2065, 0.0392, 0.6976], ["O", 0.1663, 0.3362, 0.9589], ["O", 0.1666, 0.3453, 0.6536], ["Tb", 0.9343, 0.8186, 0.8713], ["O", 0.6646, 0.2837, 0.7646], ["O", 0.4255, 0.0662, 0.8275], ["O", 0.1999, 0.7945, 0.7108], ["O", 0.2835, 0.6695, 0.9585], ["Ho", 0.9175, 0.3648, 0.8564], ["O", 0.4642, 0.0948, 0.8932], ["O", 0.7417, 0.6689, 0.8926], ["O", 0.4573, 0.4804, 0.6547], ["O", 0.3301, 0.1847, 0.9563], ["Ho", 0.4885, 0.7989, 0.9405], ["Ho", 0.9932, 0.6329, 0.681], ["O", 0.4776, 0.048, 0.7131], ["Ho", 0.4894, 0.2878, 0.8644], ["O", 0.6995, 0.9311, 0.7186], ["Ho", 0.6397, 0.61, 0.8126], ["Ho", 0.2817, 0.508, 0.8027], ["O", 0.9911, 0.004, 0.8972], ["O", 0.2271, 0.8737, 0.7829], ["O", 0.1327, 0.4211, 0.765], ["Tb", 0.3065, 0.5573, 0.6733], ["Ho", 0.2932, 0.9283, 0.8688], ["O", 0.5198, 0.5401, 0.9602], ["Ho", 0.5939, 0.2279, 0.685], ["Ho", 0.6923, 0.5526, 0.9349], ["O", 0.1205, 0.8368, 0.9011], ["Ho", 0.2751, 0.2418, 0.6779], ["O", 0.8965, 0.423, 0.8106], ["Ho", 0.9744, 0.9659, 0.6961], ["Ho", 0.906, 0.379, 0.7648], ["O", 0.8841, 0.7375, 0.702], ["Ho", 0.8348, 0.0055, 0.9316], ["Tb", 0.0107, 0.3454, 0.9303], ["O", 0.3826, 0.1632, 0.6514], ["O", 0.5051, 0.9999, 0.9575], ["Tb", 0.6655, 0.084, 0.7427], ["O", 0.9905, 0.0015, 0.9607], ["O", 0.562, 0.3774, 0.8182], ["O", 0.5227, 0.0284, 0.6538], ["O", 0.6954, 0.8001, 0.6531], ["O", 0.4503, 0.8583, 0.8587], ["O", 0.8465, 0.1734, 0.9574], ["Ho", 0.5924, 0.7353, 0.8746], ["O", 0.6447, 0.9129, 0.904], ["O", 0.9677, 0.4589, 0.652], ["Tb", 0.5121, 0.1845, 0.9376], ["O", 0.8812, 0.201, 0.8926], ["O", 0.0763, 0.2001, 0.7089], ["O", 0.1245, 0.3784, 0.841], ["O", 0.1891, 0.3475, 0.8972], ["Tb", 0.0434, 0.6717, 0.8067], ["Ho", 0.3483, 0.4061, 0.9314], ["O", 0.257, 0.1437, 0.8572], ["O", 0.0289, 0.957, 0.7457], ["O", 0.4189, 0.6211, 0.9065], ["O", 0.9996, 0.6072, 0.7567], ["O", 0.987, 0.4824, 0.96], ["O", 0.0463, 0.1005, 0.8084], ["O", 0.0512, 0.0421, 0.653], ["O", 0.6913, 0.2926, 0.8614], ["O", 0.3761, 0.7097, 0.7711], ["O", 0.8467, 0.6575, 0.7992], ["Ho", 0.5566, 0.7137, 0.7482], ["O", 0.4834, 0.6708, 0.7015], ["Tb", 0.248, 0.9854, 0.7403], ["Ho", 0.4037, 0.8627, 0.8079], ["Ho", 0.5185, 0.3689, 0.7553], ["O", 0.6024, 0.0033, 0.7874], ["O", 0.4499, 0.5836, 0.841], ["O", 0.2228, 0.6527, 0.8254], ["Tb", 0.0893, 0.6777, 0.9378], ["Ho", 0.6468, 0.6003, 0.6854], ["Ho", 0.6488, 0.0732, 0.875], ["O", 0.1242, 0.5147, 0.7009], ["O", 0.1189, 0.7895, 0.6501], ["O", 0.8868, 0.6765, 0.9578]]}, "structure_after_r2scan": {"lattice_angstrom": [[9.567, 5.524, 0.0], [-9.567, 5.524, 0.0], [0.0, 0.0, 45.805]], "sites_fractional": [["Ga", 0.9966, 0.4907, 0.6138], ["Ga", 0.1522, 0.8211, 0.6108], ["Ga", 0.004, 0.0042, 0.6162], ["Ga", 0.1659, 0.3329, 0.6142], ["Ga", 0.3381, 0.682, 0.6118], ["Ga", 0.3367, 0.1616, 0.6128], ["Ga", 0.4943, 0.4982, 0.6161], ["Ga", 0.6744, 0.8273, 0.6133], ["Ga", 0.5029, 0.003, 0.6125], ["Ga", 0.6693, 0.3364, 0.6045], ["Ga", 0.826, 0.6557, 0.6153], ["Ga", 0.829, 0.1585, 0.6153], ["N", 0.1621, 0.6597, 0.5982], ["N", 0.3283, 0.9904, 0.599], ["N", 0.173, 0.1693, 0.5996], ["N", 0.3324, 0.5056, 0.6004], ["N", 0.5112, 0.8401, 0.5986], ["N", 0.4993, 0.3346, 0.5991], ["N", 0.6622, 0.6567, 0.5993], ["N", 0.8358, 0.998, 0.5995], ["N", 0.6685, 0.1682, 0.5981], ["N", 0.8377, 0.5005, 0.5974], ["N", 0.9891, 0.8297, 0.5997], ["N", 0.9963, 0.3247, 0.5995], ["Ga", 0.1659, 0.6652, 0.5558], ["Ga", 0.3325, 0.9985, 0.5561], ["Ga", 0.1666, 0.1668, 0.5568], ["Ga", 0.333, 0.5006, 0.557], ["Ga", 0.5023, 0.8343, 0.556], ["Ga", 0.4979, 0.3342, 0.5555], ["Ga", 0.6661, 0.6651, 0.5567], ["Ga", 0.8342, 0.9998, 0.5569], ["Ga", 0.6677, 0.1652, 0.5552], ["Ga", 0.8365, 0.5029, 0.555], ["Ga", 0.9972, 0.8335, 0.5568], ["Ga", 0.9995, 0.3318, 0.5568], ["N", 0.0, 0.5, 0.5419], ["N", 0.1667, 0.8333, 0.5419], ["N", 0.0, 0.0, 0.5419], ["N", 0.1667, 0.3333, 0.5419], ["N", 0.3333, 0.6667, 0.5419], ["N", 0.3333, 0.1667, 0.5419], ["N", 0.5, 0.5, 0.5419], ["N", 0.6667, 0.8333, 0.5419], ["N", 0.5, 0.0, 0.5419], ["N", 0.6667, 0.3333, 0.5419], ["N", 0.8333, 0.6667, 0.5419], ["N", 0.8333, 0.1667, 0.5419], ["Ga", 0.0, 0.5, 0.4991], ["Ga", 0.1667, 0.8333, 0.4991], ["Ga", 0.0, 0.0, 0.4991], ["Ga", 0.1667, 0.3333, 0.4991], ["Ga", 0.3333, 0.6667, 0.4991], ["Ga", 0.3333, 0.1667, 0.4991], ["Ga", 0.5, 0.5, 0.4991], ["Ga", 0.6667, 0.8333, 0.4991], ["Ga", 0.5, 0.0, 0.4991], ["Ga", 0.6667, 0.3333, 0.4991], ["Ga", 0.8333, 0.6667, 0.4991], ["Ga", 0.8333, 0.1667, 0.4991], ["N", 0.1667, 0.6667, 0.4852], ["N", 0.3333, 1.0, 0.4852], ["N", 0.1667, 0.1667, 0.4852], ["N", 0.3333, 0.5, 0.4852], ["N", 0.5, 0.8333, 0.4852], ["N", 0.5, 0.3333, 0.4852], ["N", 0.6667, 0.6667, 0.4852], ["N", 0.8333, 1.0, 0.4852], ["N", 0.6667, 0.1667, 0.4852], ["N", 0.8333, 0.5, 0.4852], ["N", 0.0, 0.8333, 0.4852], ["N", 1.0, 0.3333, 0.4852], ["Ga", 0.1667, 0.6667, 0.4424], ["Ga", 0.3333, 1.0, 0.4424], ["Ga", 0.1667, 0.1667, 0.4424], ["Ga", 0.3333, 0.5, 0.4424], ["Ga", 0.5, 0.8333, 0.4424], ["Ga", 0.5, 0.3333, 0.4424], ["Ga", 0.6667, 0.6667, 0.4424], ["Ga", 0.8333, 1.0, 0.4424], ["Ga", 0.6667, 0.1667, 0.4424], ["Ga", 0.8333, 0.5, 0.4424], ["Ga", 0.0, 0.8333, 0.4424], ["Ga", 1.0, 0.3333, 0.4424], ["N", 0.0, 0.5, 0.4285], ["N", 0.1667, 0.8333, 0.4285], ["N", 0.0, 0.0, 0.4285], ["N", 0.1667, 0.3333, 0.4285], ["N", 0.3333, 0.6667, 0.4285], ["N", 0.3333, 0.1667, 0.4285], ["N", 0.5, 0.5, 0.4285], ["N", 0.6667, 0.8333, 0.4285], ["N", 0.5, 0.0, 0.4285], ["N", 0.6667, 0.3333, 0.4285], ["N", 0.8333, 0.6667, 0.4285], ["N", 0.8333, 0.1667, 0.4285], ["Ga", 0.0, 0.5, 0.3857], ["Ga", 0.1667, 0.8333, 0.3857], ["Ga", 0.0, 0.0, 0.3857], ["Ga", 0.1667, 0.3333, 0.3857], ["Ga", 0.3333, 0.6667, 0.3857], ["Ga", 0.3333, 0.1667, 0.3857], ["Ga", 0.5, 0.5, 0.3857], ["Ga", 0.6667, 0.8333, 0.3857], ["Ga", 0.5, 0.0, 0.3857], ["Ga", 0.6667, 0.3333, 0.3857], ["Ga", 0.8333, 0.6667, 0.3857], ["Ga", 0.8333, 0.1667, 0.3857], ["N", 0.1667, 0.6667, 0.3718], ["N", 0.3333, 1.0, 0.3718], ["N", 0.1667, 0.1667, 0.3718], ["N", 0.3333, 0.5, 0.3718], ["N", 0.5, 0.8333, 0.3718], ["N", 0.5, 0.3333, 0.3718], ["N", 0.6667, 0.6667, 0.3718], ["N", 0.8333, 1.0, 0.3718], ["N", 0.6667, 0.1667, 0.3718], ["N", 0.8333, 0.5, 0.3718], ["N", 0.0, 0.8333, 0.3718], ["N", 1.0, 0.3333, 0.3718], ["H", 0.3333, 1.0, 0.3495], ["H", 0.1667, 0.1667, 0.3495], ["H", 0.3333, 0.5, 0.3495], ["H", 0.5, 0.8333, 0.3495], ["H", 0.6667, 0.6667, 0.3495], ["H", 0.6667, 0.1667, 0.3495], ["H", 0.8333, 0.5, 0.3495], ["H", 0.0, 0.8333, 0.3495], ["H", 1.0, 0.3333, 0.3495], ["Ga", 0.9957, 0.4952, 0.0001], ["Ga", 0.1703, 0.8422, 0.0011], ["Ga", 0.9976, 0.0015, 0.0003], ["Ga", 0.1659, 0.3341, 0.9989], ["Ga", 0.3199, 0.6637, 0.9989], ["Ga", 0.3325, 0.1712, 0.9991], ["Ga", 0.5035, 0.5079, 0.0005], ["Ga", 0.6704, 0.8333, 0.0003], ["Ga", 0.5015, 0.0003, 0.9988], ["Ga", 0.6705, 0.3412, 0.9993], ["Ga", 0.8462, 0.6718, 0.9983], ["Ga", 0.8344, 0.1682, 0.9974], ["N", 0.1597, 0.6683, 0.0142], ["N", 0.3392, 0.0077, 0.0137], ["N", 0.1667, 0.1684, 0.0135], ["N", 0.3323, 0.5031, 0.0132], ["N", 0.4969, 0.8299, 0.0124], ["N", 0.4998, 0.337, 0.0132], ["N", 0.6758, 0.6697, 0.0136], ["N", 0.8322, 0.0031, 0.0139], ["N", 0.6685, 0.1703, 0.0122], ["N", 0.8346, 0.5023, 0.0143], ["N", 0.0024, 0.8387, 0.0145], ["N", 0.9996, 0.3315, 0.0138], ["Ga", 0.1655, 0.6666, 0.0566], ["Ga", 0.3346, 0.0015, 0.0564], ["Ga", 0.1668, 0.167, 0.0563], ["Ga", 0.3329, 0.5004, 0.0561], ["Ga", 0.4992, 0.8326, 0.0558], ["Ga", 0.4999, 0.3335, 0.0562], ["Ga", 0.6688, 0.6672, 0.0563], ["Ga", 0.8333, 0.001, 0.0564], ["Ga", 0.6675, 0.1673, 0.0556], ["Ga", 0.8336, 0.5006, 0.0565], ["Ga", 0.9996, 0.8335, 0.0567], ["Ga", 0.9997, 0.3326, 0.0562], ["N", 0.0, 0.5, 0.0707], ["N", 0.1667, 0.8333, 0.0707], ["N", 0.0, 0.0, 0.0707], ["N", 0.1667, 0.3333, 0.0707], ["N", 0.3333, 0.6667, 0.0707], ["N", 0.3333, 0.1667, 0.0707], ["N", 0.5, 0.5, 0.0707], ["N", 0.6667, 0.8333, 0.0707], ["N", 0.5, 0.0, 0.0707], ["N", 0.6667, 0.3333, 0.0707], ["N", 0.8333, 0.6667, 0.0707], ["N", 0.8333, 0.1667, 0.0707], ["Ga", 0.0, 0.5, 0.1134], ["Ga", 0.1667, 0.8333, 0.1134], ["Ga", 0.0, 0.0, 0.1134], ["Ga", 0.1667, 0.3333, 0.1134], ["Ga", 0.3333, 0.6667, 0.1134], ["Ga", 0.3333, 0.1667, 0.1134], ["Ga", 0.5, 0.5, 0.1134], ["Ga", 0.6667, 0.8333, 0.1134], ["Ga", 0.5, 0.0, 0.1134], ["Ga", 0.6667, 0.3333, 0.1134], ["Ga", 0.8333, 0.6667, 0.1134], ["Ga", 0.8333, 0.1667, 0.1134], ["N", 0.1667, 0.6667, 0.1274], ["N", 0.3333, 1.0, 0.1274], ["N", 0.1667, 0.1667, 0.1274], ["N", 0.3333, 0.5, 0.1274], ["N", 0.5, 0.8333, 0.1274], ["N", 0.5, 0.3333, 0.1274], ["N", 0.6667, 0.6667, 0.1274], ["N", 0.8333, 1.0, 0.1274], ["N", 0.6667, 0.1667, 0.1274], ["N", 0.8333, 0.5, 0.1274], ["N", 0.0, 0.8333, 0.1274], ["N", 1.0, 0.3333, 0.1274], ["Ga", 0.1667, 0.6667, 0.1701], ["Ga", 0.3333, 1.0, 0.1701], ["Ga", 0.1667, 0.1667, 0.1701], ["Ga", 0.3333, 0.5, 0.1701], ["Ga", 0.5, 0.8333, 0.1701], ["Ga", 0.5, 0.3333, 0.1701], ["Ga", 0.6667, 0.6667, 0.1701], ["Ga", 0.8333, 1.0, 0.1701], ["Ga", 0.6667, 0.1667, 0.1701], ["Ga", 0.8333, 0.5, 0.1701], ["Ga", 0.0, 0.8333, 0.1701], ["Ga", 1.0, 0.3333, 0.1701], ["N", 0.0, 0.5, 0.1841], ["N", 0.1667, 0.8333, 0.1841], ["N", 0.0, 0.0, 0.1841], ["N", 0.1667, 0.3333, 0.1841], ["N", 0.3333, 0.6667, 0.1841], ["N", 0.3333, 0.1667, 0.1841], ["N", 0.5, 0.5, 0.1841], ["N", 0.6667, 0.8333, 0.1841], ["N", 0.5, 0.0, 0.1841], ["N", 0.6667, 0.3333, 0.1841], ["N", 0.8333, 0.6667, 0.1841], ["N", 0.8333, 0.1667, 0.1841], ["Ga", 0.0, 0.5, 0.2268], ["Ga", 0.1667, 0.8333, 0.2268], ["Ga", 0.0, 0.0, 0.2268], ["Ga", 0.1667, 0.3333, 0.2268], ["Ga", 0.3333, 0.6667, 0.2268], ["Ga", 0.3333, 0.1667, 0.2268], ["Ga", 0.5, 0.5, 0.2268], ["Ga", 0.6667, 0.8333, 0.2268], ["Ga", 0.5, 0.0, 0.2268], ["Ga", 0.6667, 0.3333, 0.2268], ["Ga", 0.8333, 0.6667, 0.2268], ["Ga", 0.8333, 0.1667, 0.2268], ["N", 0.1667, 0.6667, 0.2408], ["N", 0.3333, 1.0, 0.2408], ["N", 0.1667, 0.1667, 0.2408], ["N", 0.3333, 0.5, 0.2408], ["N", 0.5, 0.8333, 0.2408], ["N", 0.5, 0.3333, 0.2408], ["N", 0.6667, 0.6667, 0.2408], ["N", 0.8333, 1.0, 0.2408], ["N", 0.6667, 0.1667, 0.2408], ["N", 0.8333, 0.5, 0.2408], ["N", 0.0, 0.8333, 0.2408], ["N", 1.0, 0.3333, 0.2408], ["H", 0.3333, 1.0, 0.263], ["H", 0.1667, 0.1667, 0.263], ["H", 0.3333, 0.5, 0.263], ["H", 0.5, 0.8333, 0.263], ["H", 0.6667, 0.6667, 0.263], ["H", 0.6667, 0.1667, 0.263], ["H", 0.8333, 0.5, 0.263], ["H", 0.0, 0.8333, 0.263], ["H", 1.0, 0.3333, 0.263], ["Tb", 0.3022, 0.9331, 0.6736], ["Ho", 0.2481, 0.5474, 0.871], ["O", 0.0955, 0.8455, 0.8379], ["O", 0.6692, 0.3623, 0.959], ["O", 0.6427, 0.5749, 0.7345], ["O", 0.7986, 0.132, 0.655], ["Ho", 0.8536, 0.7184, 0.7539], ["O", 0.7542, 0.819, 0.8415], ["O", 0.1769, 0.8676, 0.9613], ["O", 0.6742, 0.8359, 0.9599], ["Ho", 0.7971, 0.9831, 0.8044], ["O", 0.4673, 0.2964, 0.7083], ["O", 0.7902, 0.5898, 0.6537], ["Ho", 0.644, 0.2427, 0.8139], ["O", 0.5045, 0.3645, 0.9097], ["Tb", 0.1435, 0.0032, 0.9331], ["O", 0.7857, 0.2803, 0.7119], ["O", 0.7214, 0.7837, 0.7784], ["O", 0.7455, 0.1149, 0.8322], ["Ho", 0.6075, 0.9163, 0.6763], ["Tb", 0.9659, 0.2945, 0.6833], ["O", 0.2878, 0.1766, 0.768], ["Tb", 0.0778, 0.1777, 0.8636], ["Ho", 0.0763, 0.1842, 0.7597], ["Ho", 0.1859, 0.633, 0.7411], ["O", 0.36, 0.7428, 0.6512], ["O", 0.4588, 0.5081, 0.7795], ["Ho", 0.2141, 0.0468, 0.8114], ["O", 0.8668, 0.1522, 0.7679], ["O", 0.0502, 0.5117, 0.8933], ["O", 0.1931, 0.0283, 0.698], ["O", 0.1694, 0.3367, 0.9587], ["O", 0.1696, 0.3472, 0.6549], ["Tb", 0.9253, 0.8122, 0.8709], ["O", 0.649, 0.2675, 0.7663], ["O", 0.4237, 0.059, 0.8262], ["O", 0.1933, 0.7906, 0.7119], ["O", 0.2835, 0.6701, 0.959], ["Ho", 0.9113, 0.3559, 0.8572], ["O", 0.4532, 0.0855, 0.893], ["O", 0.7327, 0.6711, 0.8941], ["O", 0.4668, 0.4881, 0.6568], ["O", 0.3295, 0.179, 0.9569], ["Ho", 0.4857, 0.7994, 0.94], ["Ho", 0.9885, 0.6374, 0.681], ["O", 0.4971, 0.0289, 0.709], ["Ho", 0.4815, 0.2779, 0.8666], ["O", 0.7489, 0.9635, 0.7127], ["Ho", 0.6303, 0.602, 0.8136], ["Ho", 0.27, 0.4995, 0.8031], ["O", 0.984, 0.9963, 0.8971], ["O", 0.2217, 0.8645, 0.7837], ["O", 0.116, 0.4099, 0.7666], ["Tb", 0.3128, 0.5623, 0.6752], ["Ho", 0.2853, 0.921, 0.8675], ["O", 0.5178, 0.5355, 0.9604], ["Ho", 0.5918, 0.2213, 0.6856], ["Ho", 0.6878, 0.549, 0.9352], ["O", 0.1167, 0.8307, 0.9004], ["Ho", 0.2646, 0.2311, 0.6798], ["O", 0.8836, 0.412, 0.8113], ["Ho", 0.957, 0.9681, 0.6983], ["Ho", 0.8932, 0.3693, 0.7651], ["O", 0.8806, 0.7415, 0.7036], ["Ho", 0.8292, 0.9958, 0.9309], ["Tb", 0.0095, 0.3381, 0.9295], ["O", 0.3726, 0.1598, 0.6522], ["O", 0.5026, 0.9957, 0.9581], ["Tb", 0.6693, 0.0724, 0.7418], ["O", 0.9876, 0.9965, 0.9601], ["O", 0.5583, 0.3787, 0.8233], ["O", 0.5202, 0.0331, 0.6523], ["O", 0.6868, 0.8028, 0.6535], ["O", 0.4455, 0.8536, 0.8586], ["O", 0.8457, 0.1653, 0.9567], ["Ho", 0.5835, 0.7326, 0.8745], ["O", 0.6381, 0.9104, 0.9039], ["O", 0.968, 0.4636, 0.6532], ["Tb", 0.5108, 0.1804, 0.9376], ["O", 0.8784, 0.1909, 0.8899], ["O", 0.0786, 0.2016, 0.7115], ["O", 0.1155, 0.3719, 0.841], ["O", 0.1877, 0.3419, 0.8966], ["Tb", 0.0367, 0.6644, 0.8067], ["Ho", 0.3483, 0.411, 0.9304], ["O", 0.2535, 0.1302, 0.8576], ["O", 0.0156, 0.9501, 0.7483], ["O", 0.4108, 0.6181, 0.9066], ["O", 0.9871, 0.5977, 0.7572], ["O", 0.9866, 0.4752, 0.96], ["O", 0.0373, 0.0906, 0.8113], ["O", 0.0349, 0.0433, 0.6549], ["O", 0.6868, 0.2858, 0.8638], ["O", 0.3503, 0.6832, 0.7731], ["O", 0.834, 0.6425, 0.8001], ["Ho", 0.5397, 0.7025, 0.7521], ["O", 0.4907, 0.6931, 0.7041], ["Tb", 0.2249, 0.976, 0.7414], ["Ho", 0.3993, 0.8531, 0.8076], ["Ho", 0.5077, 0.3579, 0.7543], ["O", 0.5862, 0.9355, 0.7803], ["O", 0.4393, 0.5809, 0.8414], ["O", 0.217, 0.6477, 0.8271], ["Tb", 0.0847, 0.6727, 0.9378], ["Ho", 0.6567, 0.6271, 0.6847], ["Ho", 0.636, 0.0628, 0.8736], ["O", 0.1254, 0.5115, 0.7022], ["O", 0.1159, 0.7889, 0.6503], ["O", 0.8823, 0.6692, 0.9581]]}, "definitions": "The barrier for holes is the channel's valence edge less the insulator's, and that for electrons is the insulator's conduction edge less the channel's. By our own rule, the glass's valence edge passes over one filled level for every 20 anions, which in oxides usually puts it 0.2 to 0.7 eV under the highest, and with nitrogen can put it further. Its conduction edge passes over up to as many empty levels that are spread over fewer than ten atoms.", "run_times": ["r²SCAN and HSE06 on the channel's crystal in our DFT code (4 atoms): 11 s on 16 vCPUs (Intel Xeon).", "melt, quench and vibrations of the glass with PET-MAD, 6 runs (100 atoms): 1,574 to 2,303 s each on 4 vCPUs (AMD EPYC).", "r²SCAN relaxation of the glass in our DFT code, 6 runs (100 atoms): 156 to 821 s each on 16 vCPUs (Intel Xeon).", "levels of the glass in our DFT code, once with HSE06 and twice with dielectric-dependent PBE0, 6 runs (100 atoms): 279 to 412 s each on 16 vCPUs (Intel Xeon).", "melt and quench of the insulator on the channel with PET-MAD, 10 runs (277 atoms): 1,018 to 1,668 s each on 16 vCPUs (AMD EPYC, Intel Xeon).", "r²SCAN relaxation of the stack in our DFT code, 10 runs (367 atoms): 506 to 713 s each on 16 vCPUs (Intel Xeon)."]}